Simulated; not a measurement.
{"formula": "MoPt2GeSi2", "space_group": "Pmc2_1", "property": "electric field gradients and quadrupole couplings", "method": {"name": "r²SCAN", "program": "dft", "known_error": "These runs use's own PAW data, which differ from the ground state's."}, "notes": ["The gradients are for atoms at rest. Vzz is the tensor's principal value of largest size. A coupling is the size of eQVzz/h, for the isotope's tabulated quadrupole moment Q (Stone, IAEA, INDC(NDS)-0833, 2021). A site's number counts its element's sites in the structure's order.", "Spin–orbit coupling is left out, which can move the gradients at and beside Pt. In our tests it moved some heavy elements' by next to nothing, and Bi's in Bi₂Se₃ by over half."], "caution": "Some of these results are doubtful; see the notes after them.", "values": {"sites": {"Mo": {"Vzz_1e21_V_per_m2": -4.08, "asymmetry": 0.57, "isotope": "95Mo", "quadrupole_coupling_size_MHz": 2.17, "highest_NQR_line_MHz": 0.616}, "Pt1": {"Vzz_1e21_V_per_m2": -11.8, "asymmetry": 0.85, "Vzz_axis": "at 16° to its shortest bond (to Si)"}, "Pt2": {"Vzz_1e21_V_per_m2": -10.3, "asymmetry": 0.82, "Vzz_axis": "towards a neighbouring Si"}, "Ge": {"Vzz_1e21_V_per_m2": -10.4, "asymmetry": 0.86, "isotope": "73Ge", "quadrupole_coupling_size_MHz": 49.1, "highest_NQR_line_MHz": 7.67}, "Si1": {"Vzz_1e21_V_per_m2": -3.54, "asymmetry": 0.34}, "Si2": {"Vzz_1e21_V_per_m2": 2.97, "asymmetry": 0.85}}}, "structure": {"cell": {"a": 3.541, "b": 9.236, "c": 5.542}, "sites": [["Mo", "2a", 0, 0.1087, 0], ["Pt", "2a", 0, 0.2216, 0.4933], ["Pt", "2b", 0.5, 0.4731, 0.4954], ["Ge", "2b", 0.5, 0.0657, 0.6732], ["Si", "2a", 0, 0.3735, 0.8434], ["Si", "2b", 0.5, 0.28, 0.1835]], "relaxed_in": "r²SCAN", "starting_structure": "a calculated one from the Open Quantum Materials Database"}, "ground_state": {"method": "r²SCAN", "program": "dft", "energy_above_hull_meV_per_atom": 5, "magnetic_order": "none"}, "notes_on_the_results": {"notes": ["By Löwdin's projections in the DFT code, Pt1's d orbitals hold 8.94 electrons, and dxy + dx²−y² − (dxz + dyz)/2 − dz² is +0.07, with z along the axis of Vzz; Pt2's d orbitals hold 8.93 electrons, and dxy + dx²−y² − (dxz + dyz)/2 − dz² is +0.03, with z along the axis of Vzz. These counts move charge from anions to cations, so they compare only between sites with like neighbours, and to about 0.03 electron. A positive imbalance makes Vzz more positive, but uneven p orbitals, which aren't counted, often outweigh it.", "The gradient at Pt1 and Pt2 is what is left of large parts that cancel.", "At Mo, Ge, Si1 and Si2, a coarser mesh of k-points may change the gradient by up to a quarter, or by 0.04 × 10²¹ V/m² where it is small.", "We haven't compared a gradient at Pt1 and Pt2 with measurement, so the known error doesn't cover it.", "Where the asymmetry is near 1, Vzz's sign and axis say little."]}, "run_times": {"this_property": ["r²SCAN single point with electric field gradients (12 atoms, 1,040 k-points): 1.7 min on 4 vCPUs (Intel Xeon).", "r²SCAN single point with electric field gradients on a coarser k-mesh as a check (12 atoms, 504 k-points): 34 s on 4 vCPUs (Intel Xeon).", "r²SCAN single point (12 atoms, 504 k-points): 20 s on 16 vCPUs (Intel Xeon).", "Together these used 14 vCPU-minutes."]}}